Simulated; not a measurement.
{"formula": "Rb2WO4", "space_group": "C2/m", "property": "spin–orbit splittings at the band edges", "method": {"name": "r²SCAN with spin–orbit coupling", "program": "dft", "known_error": "In our tests on 11 semiconductors with no atom heavier than tellurium, r²SCAN's split-off energies were typically 5% under the measured ones (in Carrier and Wei, arXiv:cond-mat/0403409), while its gaps are usually too narrow, and its spin splittings have had only one test against measurement (Sakano et al., arXiv:1205.3005)."}, "notes": ["The bands, and so the gap, were made self-consistent with spin–orbit coupling, with no atom moved.", "The crystal has an inversion, which with time reversal keeps every level twofold, so no band's spins are split.", "Coordinates of k are in the reciprocal axes of the conventional cell.", "The remaining notes are on the crystal's structure and ground state.", "In a wide-gap oxide of Ti, V, Nb, Ta, Mo or W, the gap in r²SCAN is typically 0 to 15% below the measured edge of absorption, by our tests."], "structure": {"cell": {"a": 12.874, "b": 6.27, "c": 7.874, "beta": 115.82}, "sites": [["Rb", "4i", 0.0104, 0, 0.2368], ["Rb", "4i", 0.3444, 0, 0.2553], ["W", "4i", 0.3257, 0, 0.7774], ["O", "4i", 0.1746, 0, 0.6258], ["O", "4i", 0.4097, 0, 0.6472], ["O", "8j", 0.1421, 0.2681, 0.0782]], "relaxed_in": "r²SCAN", "starting_structure": "a measured one from the Crystallography Open Database"}, "values": {"r²SCAN_gap_without_the_coupling_eV": 5.22, "r²SCAN_gap_with_the_coupling_eV": 5.22, "valence_top_at": "zone-boundary point k = (1, 0, −0.5)", "conduction_bottom_at": "Γ", "valence_spin_splitting_meV": 0, "valence_spin_splitting_coefficient_α_eV_Å": 0, "conduction_spin_splitting_meV": 0, "conduction_spin_splitting_coefficient_α_eV_Å": 0}, "ground_state": {"method": "r²SCAN", "program": "dft", "energy_above_hull_meV_per_atom": 0, "magnetic_order": "none"}, "notes_on_the_results": {"notes": ["Without the coupling, neither edge is a threefold level that lies clear of the other bands, so no split-off energy is given."]}, "run_times": {"this_property": ["r²SCAN+SOC single point with band energies (14 atoms, 36 k-points, with a search for the band edges over many further k-points): 15 s on 16 vCPUs (AMD EPYC)."]}}